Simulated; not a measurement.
{"formula": "CuAu2PS4", "space_group": "P1", "property": "infrared spectrum", "method": {"name": "r²SCAN, from the harmonic vibrations at Γ and the Born charges", "program": "dft", "known_error": "In our tests of r²SCAN on 200 measured infrared and Raman lines of 41 crystals, half of the frequencies were within 1.6% and nine in ten within 7%, soft ones worst, but no intensity was compared with a measurement."}, "notes": ["By symmetry, the optical modes are 21A, seen in both Raman and infrared spectra.", "Only a few kinds of bond are examined in naming a mode's motion, so it may also stretch others.", "The lines are at their harmonic, transverse frequencies. Stability away from Γ wasn't calculated. Intensities are areas, averaged over directions and for a mole of the formula as it's written. A relative one has the largest as 100. Only the main shares of the kinetic energy are given.", "The values leave out spin–orbit coupling.", "The remaining notes are on the crystal's structure and ground state.", "r²SCAN puts Cu's and Ag's filled d levels too high, so such a compound's gap is typically 0.6 to 1.1 eV too narrow, and can close.", "With spin–orbit coupling a gap in r²SCAN is usually too narrow, so it needn't be nearer the real one than the gap without."], "values": {"infrared_active_lines": 21, "strongest_line_cm-1": 501, "its_intensity_km_per_mol": 601, "total_intensity_km_per_mol": 1684, "highest_polar_longitudinal_frequency_cm-1": 523, "lines": [{"frequency_cm-1": 49, "symmetry": "A", "relative_intensity": 0, "raman_active": true, "kinetic_energy": "Au 60%, Cu 25%"}, {"frequency_cm-1": 57, "symmetry": "A", "relative_intensity": 1, "raman_active": true, "kinetic_energy": "Au 58%, Cu 21%, S 19%"}, {"frequency_cm-1": 65, "symmetry": "A", "relative_intensity": 0, "raman_active": true, "kinetic_energy": "Au 94%"}, {"frequency_cm-1": 71, "symmetry": "A", "relative_intensity": 0, "raman_active": true, "kinetic_energy": "Au 74%, Cu 21%"}, {"frequency_cm-1": 76, "symmetry": "A", "relative_intensity": 0, "raman_active": true, "kinetic_energy": "Cu 40%, Au 34%, S 21%"}, {"frequency_cm-1": 93, "symmetry": "A", "relative_intensity": 2, "raman_active": true, "kinetic_energy": "Cu 67%, Au 23%"}, {"frequency_cm-1": 137, "symmetry": "A", "relative_intensity": 3, "raman_active": true, "kinetic_energy": "S 54%, Cu 31%"}, {"frequency_cm-1": 145, "symmetry": "A", "relative_intensity": 4, "raman_active": true, "kinetic_energy": "S 53%, Cu 27%"}, {"frequency_cm-1": 171, "symmetry": "A", "relative_intensity": 0, "raman_active": true, "kinetic_energy": "S 61%, Au 18%, P 17%"}, {"frequency_cm-1": 191, "symmetry": "A", "relative_intensity": 2, "raman_active": true, "kinetic_energy": "S 67%"}, {"frequency_cm-1": 201, "symmetry": "A", "relative_intensity": 1, "raman_active": true, "kinetic_energy": "S 85%"}, {"frequency_cm-1": 243, "symmetry": "A", "relative_intensity": 6, "raman_active": true, "kinetic_energy": "S 82%"}, {"frequency_cm-1": 267, "symmetry": "A", "relative_intensity": 3, "raman_active": true, "kinetic_energy": "S 84%"}, {"frequency_cm-1": 305, "symmetry": "A", "relative_intensity": 3, "raman_active": true, "kinetic_energy": "S 90%"}, {"frequency_cm-1": 315, "symmetry": "A", "relative_intensity": 8, "raman_active": true, "kinetic_energy": "S 93%"}, {"frequency_cm-1": 333, "symmetry": "A", "relative_intensity": 6, "raman_active": true, "kinetic_energy": "S 89%"}, {"frequency_cm-1": 343, "symmetry": "A", "relative_intensity": 6, "raman_active": true, "kinetic_energy": "S 93%"}, {"frequency_cm-1": 378, "symmetry": "A", "relative_intensity": 5, "raman_active": true, "kinetic_energy": "S 93%"}, {"frequency_cm-1": 454, "symmetry": "A", "relative_intensity": 72, "raman_active": true, "kinetic_energy": "P 60%, S 39%", "motion": "stretches P–S"}, {"frequency_cm-1": 483, "symmetry": "A", "relative_intensity": 55, "raman_active": true, "kinetic_energy": "P 59%, S 41%", "motion": "stretches P–S"}, {"frequency_cm-1": 501, "symmetry": "A", "relative_intensity": 100, "raman_active": true, "kinetic_energy": "P 58%, S 42%", "motion": "stretches P–S"}]}, "structure": {"cell": {"a": 5.914, "b": 5.968, "c": 6.129, "alpha": 118.1, "beta": 116.71, "gamma": 90.58}, "sites": [["Cu", "1a", 0, 0, 0], ["Au", "1a", 0.4802, 0.6387, 0.9466], ["Au", "1a", 0.4966, 0.7229, 0.4809], ["P", "1a", 0.7648, 0.2374, 0.4895], ["S", "1a", 0.0365, 0.5904, 0.6863], ["S", "1a", 0.4127, 0.2654, 0.2027], ["S", "1a", 0.697, 0.1824, 0.7728], ["S", "1a", 0.9074, 0.936, 0.291]], "relaxed_in": "r²SCAN", "starting_structure": "a calculated one from the Alexandria database"}, "ground_state": {"method": "r²SCAN", "program": "dft", "energy_above_hull_meV_per_atom": 57, "magnetic_order": "none"}, "notes_on_the_results": {"notes": ["The Born charges, as means over directions and each element's atoms, are 0.77 for Cu, 0.66 for Au, 2.97 for P and −1.26 for S. A line's dipole needn't follow from the mean Born charges, since their principal values run from 0.25 to 1.18 for Au, from 2.36 to 3.63 for P and from −2.28 to −0.57 for S."]}, "run_times": {"this_property": ["r²SCAN DFPT Γ-point phonons, permittivity and Born charges with their ground state (8 atoms, 5×5×5 k-mesh, further k-points of its own for the field's response): 35 s on 16 vCPUs (AMD EPYC)."]}}